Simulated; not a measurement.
{"formula": "In5GaF8", "space_group": "I-4", "property": "spin–orbit splittings at the band edges", "method": {"name": "r²SCAN with spin–orbit coupling", "program": "dft", "known_error": "In our tests on 11 semiconductors with no atom heavier than tellurium, r²SCAN's split-off energies were typically 5% under the measured ones (in Carrier and Wei, arXiv:cond-mat/0403409), while its gaps are usually too narrow, and its spin splittings have had only one test against measurement (Sakano et al., arXiv:1205.3005)."}, "notes": ["The bands, and so the gap, were made self-consistent with spin–orbit coupling, with no atom moved.", "Coordinates of k are in the reciprocal axes of the conventional cell.", "The remaining notes are on the crystal's structure and ground state.", "The gap of a halide in r²SCAN is typically 25 to 35% too narrow, by our tests."], "structure": {"cell": {"a": 7.323, "c": 10.393}, "sites": [["In", "2a", 0, 0, 0], ["In", "8g", 0.0167, 0.2429, 0.6229], ["Ga", "2c", 0, 0.5, 0.25], ["F", "8g", 0.0144, 0.3103, 0.8444], ["F", "8g", 0.0713, 0.313, 0.1532]], "relaxed_in": "r²SCAN", "starting_structure": "a calculated one from the Alexandria database"}, "values": {"r²SCAN_gap_without_the_coupling_eV": 2.62, "r²SCAN_gap_with_the_coupling_eV": 2.61, "valence_top_at": "near k = (0.67, 0.17, 0)", "conduction_bottom_at": "zone-boundary point k = (0.5, 0, 0.5)", "valence_spin_splitting_meV": 5, "conduction_spin_splitting_meV": 0, "conduction_spin_splitting_coefficient_α_eV_Å": "under 0.05"}, "ground_state": {"method": "r²SCAN", "program": "dft", "energy_above_hull_meV_per_atom": 87, "magnetic_order": "none"}, "notes_on_the_results": {"notes": ["Without the coupling, neither edge is a threefold level that lies clear of the other bands, so no split-off energy is given.", "Spins at the valence edge: the band's two branches lie 5.1 meV apart. The edge is a valley away from the k-points at which time reversal makes them meet, so it has no linear coefficient. Of such points the band comes nearest to the edge at the zone-boundary point k = (0.5, 0, 0.5), 56 meV lower, near which its branches part by 2αk, with α of 0.08 eV Å roughly along [1 −3 0] and next to nothing across it.", "Spins at the conduction edge: the band's two branches lie within 1 meV of each other. Near the zone-boundary point k = (0.5, 0, 0.5) they have no splitting that is linear in k, or one with a coefficient under 0.05 eV Å. The fit gives about 0.042, which is too small to be resolved here."]}, "run_times": {"this_property": ["r²SCAN+SOC single point with band energies (14 atoms, 4×4×4 k-mesh, with a search for the band edges over many further k-points): 33 s on 16 vCPUs (AMD EPYC)."]}}